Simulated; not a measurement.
{"title": "The binding of Mn–H pairs in Al", "host": {"structure": "face-centred cubic", "space_group": "Fm-3m (225)", "sites_in_the_supercell": 108, "its_shortest_side_Å": 12.0}, "method": "Plane-wave PAW DFT in VASP 6.6.1, at 0 K and with no zero-point energy, in one periodic supercell of the ideal crystal. The learned potential PET-MAD proposed starts, and r²SCAN relaxed them. PBEsol and RPBE are single points on those structures, scaled to each one's own volume, and might themselves prefer others. r²SCAN is corrected to a denser k-mesh, on which the other two ran self-consistently. All three share r²SCAN's correction for elastic images. Relaxations were at a fixed lattice, at 420 eV on a 2×2×2 shifted mesh. The pairs' began shaken, and any symmetry that they nearly ended with was then made exact. The guests' values are from final single points at 500 eV, on a 4×4×4 shifted mesh in r²SCAN, with Gaussian smearing of 0.2 eV extrapolated to none. The denser mesh is 6×6×6 shifted, with r²SCAN's density held, so VASP warns of its stress and forces, which aren't used. The potential relaxed 35 placings of the pair, and r²SCAN 4 of those: the nearest few, and the potential's lowest. So a lower form, or a bound one further apart, can have been missed. Sites are compared without the correction for images, with a replaced atom going to the bulk. Alone, Mn was relaxed with spin. The pairs were relaxed with spin, from one set of starting moments. A run with spin began with a few cycles of PBEsol+U, which aren't meant to converge, so that its moments started full. No value has a U.", "definitions": "A binding energy is the total energy of the two lone guests' cells, less that of the pair's cell and the perfect one, so it's positive where they attract. It's corrected for each cell's elastic energy with its periodic images, by point dipoles in an anisotropic continuum, from r²SCAN's stresses and stiffness in all three methods. Each guest is on the site that r²SCAN found lowest for it alone, of those listed as tried, and may shift in a pair. Only the lowest place of each sort is given, and another, such as a second kind of void, can lie within 0.03 eV. The host lacks only the atoms that the guests replace. No further vacancy, antisite or third guest takes part, and nothing precipitates, though any of those may lie far lower. Spins are collinear, with no spin–orbit coupling. A relaxation volume is that by which the free crystal would swell, and a moment is that in the atom's own sphere. A guest's neighbours are the host's atoms up to 0.35 Å beyond its nearest. A lone guest's offset of under 0.1 Å from its site may only be left from a shaken start.", "lab_check": "Pairs of a substitutional and an interstitial guest missed our mark against measurements. For O with Ti, V and Ta in Nb, r²SCAN binds too weakly by 0.19, 0.14 and 0.24 eV (27, 25 and 80%), so its mean error is 37% of their mean binding, where the mark was 30%. The signs and the order are right. Those measurements (Lauf and Altstetter, Acta Metall. 27, 1979) rest on a model of trapping in alloys of a few per cent. No other host, and no interstitial but O, was checked.", "known_errors": "The cell's size is probably the largest error. Going from 108 to 256 atoms moved r²SCAN's binding energy of the closest pair by 0.004 eV (2%) for Al–Al in Cu and 0.005 (10%) for Cu–Cu in Al, but by 0.08 (48%) for Ti–O in Al, whose greatest fell by 0.06 (60%). So one of under about 0.1 eV may be the cell's, even where the methods agree. Relaxing at the coarser settings can leave 0.02 eV, which is 20% of a weak binding of 0.1 eV. In five cases, denser meshes moved r²SCAN's by up to 0.024 eV (at most 14% of a case's largest), and the other two methods', with the shared correction, by up to 0.04 (at most 42%). In two, a higher cutoff with harder datasets moved them by up to 0.008 eV (5%). Those tests moved a lone guest's relaxation volume by up to 1.3 Å³ (20%). A harder search with the same potential, from another seed, found no lower pair in 6 of 6 cases. All these tests were in Al or Cu, but for one of the self-consistent mesh in Mo. Halving the smearing moves a binding energy by 0.005 eV on average (5% of a weak one), and by up to 0.025. No second code has repeated these values.", "host's_volume_per_atom_Å³": {"r²SCAN": 15.85, "PBEsol": 16.19, "RPBE": 16.76}, "lone_guests_in_r²SCAN": {"Mn": {"site": "in place of Al", "neighbours_Å": "12 Al at 2.78", "off_its_site_Å": 0.0, "Bader_charge": -0.35, "moment_μB": 3.26, "relaxation_volume_Å³": -4.8, "principal_elastic_dipoles_eV": [-2.8, -2.8, -2.8]}, "H": {"site": "between the sites", "other_sites_tried_eV_above_it": {"off-centre in a vacancy of Al": 0.38}, "neighbours_Å": "4 Al at 1.85", "Bader_charge": -1.17, "relaxation_volume_Å³": 4.2, "principal_elastic_dipoles_eV": [2.4, 2.4, 2.4]}}, "pairs": [{"distance_Å": 1.7, "binding_energy_eV": {"r²SCAN": 0.087, "PBEsol": 0.245, "RPBE": 0.121}, "of_which_the_corrections_eV": {"for_images": -0.002, "r²SCAN's_to_the_densest_mesh": -0.046}, "r²SCAN": {"shared_neighbours": 4, "change_in_relaxation_volume_Å³": -2.2, "host's_largest_move_Å": 0.05, "Mn": {"neighbours_Å": "4 Al at 2.77, 4 Al at 2.78, 4 Al at 2.83", "off_its_site_Å": 0.01, "Bader_charge": -0.25, "moment_μB": 3.02}, "H": {"neighbours_Å": "4 Al at 2.03, 1 Al at 2.35", "Bader_charge": -1.1, "moment_μB": -0.02}}}, {"distance_Å": 1.73, "binding_energy_eV": {"r²SCAN": 0.1, "PBEsol": 0.143, "RPBE": 0.096}, "of_which_the_corrections_eV": {"for_images": -0.004, "r²SCAN's_to_the_densest_mesh": -0.015}, "r²SCAN": {"shared_neighbours": 3, "change_in_relaxation_volume_Å³": -0.4, "host's_largest_move_Å": 0.09, "Mn": {"neighbours_Å": "3 Al at 2.71, 6 Al at 2.78, 3 Al at 2.96", "off_its_site_Å": 0.1, "Bader_charge": -0.25, "moment_μB": 3.17}, "H": {"neighbours_Å": "3 Al at 1.85", "Bader_charge": -1.03, "moment_μB": -0.01}}}, {"distance_Å": 3.35, "binding_energy_eV": {"r²SCAN": 0.035, "PBEsol": 0.043, "RPBE": 0.034}, "of_which_the_corrections_eV": {"for_images": -0.004, "r²SCAN's_to_the_densest_mesh": -0.016}, "r²SCAN": {"shared_neighbours": 2, "change_in_relaxation_volume_Å³": -0.3, "host's_largest_move_Å": 0.13, "Mn": {"neighbours_Å": "2 Al at 2.76, 4 Al at 2.77, 4 Al at 2.78, 2 Al at 2.80", "off_its_site_Å": 0.0, "Bader_charge": -0.36, "moment_μB": 3.22}, "H": {"neighbours_Å": "1 Al at 1.83, 1 Al at 1.84, 2 Al at 1.86", "Bader_charge": -1.17, "moment_μB": 0.0}}}, {"distance_Å": 4.36, "binding_energy_eV": {"r²SCAN": -0.004, "PBEsol": 0.001, "RPBE": -0.004}, "of_which_the_corrections_eV": {"for_images": -0.004, "r²SCAN's_to_the_densest_mesh": -0.006}, "r²SCAN": {"shared_neighbours": 1, "change_in_relaxation_volume_Å³": -0.1, "host's_largest_move_Å": 0.16, "Mn": {"neighbours_Å": "1 Al at 2.71, 1 Al at 2.75, 4 Al at 2.77, 2 Al at 2.78, 4 Al at 2.80", "off_its_site_Å": 0.03, "Bader_charge": -0.36, "moment_μB": 3.25}, "H": {"neighbours_Å": "3 Al at 1.85, 1 Al at 1.86", "Bader_charge": -1.16, "moment_μB": 0.0}}}], "greatest_binding_energy_of_these_eV": {"r²SCAN": 0.1, "PBEsol": 0.245, "RPBE": 0.121}, "the_methods'_agreement": {"r²SCAN's_lowest_form_within_0.15_Å_of_the_closest": "attracts in r²SCAN, PBEsol and RPBE", "each_method's_lowest_form": "attracts in r²SCAN, PBEsol and RPBE", "methods_that_prefer_another_form_than_r²SCAN's_by_over_0.02_eV": ["PBEsol", "RPBE"]}, "pairing_constant": {"about": "The number of pairs over the product of the lone guests' numbers, all three counted per host atom, in a dilute solution at equilibrium. It's summed over the listed forms that bind, each by its number of orientations, and has no vibrational or magnetic entropy, so it's good only to an order of magnitude at best. It's less sure where a lone guest rattles on its site, as F does in Cu, whose 24 orientations could as well count as one. The guests may not move fast enough to reach it.", "log10_at_100_°C": {"r²SCAN": 2.2, "PBEsol": 3.8, "RPBE": 2.4}, "log10_at_400_°C": {"r²SCAN": 1.8, "PBEsol": 2.5, "RPBE": 1.8}}, "atoms_near_r²SCAN's_lowest_pair_Å": "Mn 0.00 0.00 0.00; H -1.00 -1.00 1.00; Al -2.09 0.01 2.09; Al -2.09 -2.09 -0.01; Al 0.01 -2.09 2.09; Al 1.92 1.92 0.05; Al 1.92 -0.05 -1.92; Al -0.05 1.92 -1.92; Al 1.91 -0.06 2.02; Al -2.02 1.91 0.06; Al -0.06 1.91 2.02; Al 1.91 -2.02 0.06; Al -2.02 -0.06 -1.91; Al -0.06 -2.02 -1.91; Al -4.05 -0.06 0.06; Al -0.06 -0.06 4.05; Al -0.06 -4.05 0.06; Al -2.04 -4.03 2.04; Al -4.03 -2.04 2.04; Al -2.04 -2.04 4.03", "doubts": ["Some of these results are doubtful; see the notes after them."], "notes_on_the_results": {"doubts": ["The methods' moments differ by over 1 μB in the pair at 1.70 Å. r²SCAN tends to overstate moments in metals, but any of them may also have missed its lowest state.", "At 1.70 Å, the correction to the densest mesh is over half the size of r²SCAN's binding energy, and a denser one could change it again. The methods share that mesh, so their agreement doesn't test it."]}, "run_times": ["a reference's energy against its size, by r²SCAN in VASP (1 atoms): 53 s on 32 vCPUs (AMD EPYC).", "a reference's energy against its size, by PBEsol in VASP (1 atoms): 31 s on 32 vCPUs (AMD EPYC).", "a reference's energy against its size, by RPBE in VASP (1 atoms): 35 s on 32 vCPUs (AMD EPYC).", "a relaxation by r²SCAN at the quick settings, in VASP, 10 runs (108 to 109 atoms): 159 to 2,306 s each on 32 vCPUs (AMD EPYC, Intel Xeon).", "the strained host, for its stiffness, by r²SCAN in VASP, 6 runs (1 atoms): 191 to 357 s each on 32 vCPUs (AMD EPYC).", "tests of the perfect cell for a distortion and a moment, by r²SCAN in VASP (108 atoms): 1,274 s on 32 vCPUs (AMD EPYC).", "a single point by r²SCAN at the final settings, and on a denser mesh with its density held, in VASP, 9 runs (108 to 109 atoms): 901 to 10,167 s each on 32 vCPUs (AMD EPYC, Intel Xeon).", "a search with the learned potential PET-MAD, 6 runs: 30 to 143 s each on 8 vCPUs (AMD EPYC, Intel Xeon).", "a single point by PBEsol at the final settings, in VASP, 7 runs (108 to 109 atoms): 220 to 8,887 s each on 32 vCPUs (AMD EPYC, Intel Xeon).", "a single point by RPBE at the final settings, in VASP, 7 runs (108 to 109 atoms): 311 to 12,470 s each on 32 vCPUs (AMD EPYC, Intel Xeon)."]}